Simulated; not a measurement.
{"formula": "Ca2GaIrO6", "space_group": "C2/m", "property": "magnetic ground state among collinear orders", "method": {"name": "r²SCAN", "program": "The DFT code, and the DFT code for spin–orbit coupling, in r²SCAN's locally collinear form", "known_error": "On insulators without a U in our tests, it told rightly whether a magnet has a net moment or is an antiferromagnet in 124 of 135, missed measured ordered moments by 0.4 μB on average, and gave an order to 9 of 22 that really have none. Its competing phases and elements may have used one too. Put on one zero, their energies agreed within 0.13 meV per atom in nine of ten, but about one magnetic run in fifty ended in another state."}, "notes": ["The moments are spins alone, and a site's is that within a sphere whose radius is about 0.4 of its atom's shortest bond. That holds only a third to three quarters of a 4d or 5d ion's spin.", "A label such as O1 counts that element's sites, in the structure's order.", "The values with spin–orbit coupling rest on a further run, with no atom moved and the spins started along c. All the others leave it out.", "The ground state's two gaps alone don't show whether spin–orbit coupling has inverted the bands.", "The magnetic orders were compared without spin–orbit coupling, which is strong on Ir, and can change which is lowest."], "caution": "Some of these results are doubtful; see the notes after them.", "values": {"magnetic_order": "antiferromagnetic", "kind_of_order_is_decided_in_this_method": true, "net_moment_μB_per_formula_unit": 0.0, "site_moments_μB": {"Ir": [0.77, -0.77], "O1": [0.07, -0.07], "O2": [0.14, -0.14, 0.06, -0.06]}, "with_spin_orbit": {"sizes_of_spin_moments_μB": {"Ir": 0.59}}, "without_it_on_the_same_k_points": {"sizes_of_spin_moments_μB": {"Ir": 0.78}}, "list_of_orders": [{"order": "spins opposed in 3/5 of the Ir–Ir pairs at 5.41 Å and none at 5.46 Å", "energy_meV_per_magnetic_atom": -12.9}, {"order": "spins opposed in 3/5 of the Ir–Ir pairs at 5.41 Å and half at 5.46 Å", "energy_meV_per_magnetic_atom": -6.9}, {"order": "the ground state's order (spins opposed in 3/5 of the Ir–Ir pairs at 5.41 Å and all at 5.46 Å)", "energy_meV_per_magnetic_atom": -5.2}, {"order": "parallel spins", "energy_meV_per_magnetic_atom": 0}]}, "structure": {"cell": {"a": 9.365, "b": 5.405, "c": 5.454, "beta": 125.33}, "sites": [["Ca", "4i", 0.2504, 0, 0.7369], ["Ga", "2a", 0, 0, 0], ["Ir", "2d", 0, 0.5, 0.5], ["O", "4i", 0.2487, 0, 0.1538], ["O", "8j", 0.0527, 0.2487, 0.3057]], "relaxed_in": "r²SCAN", "starting_structure": "a calculated one, made by putting other elements into a structure from the Materials Project or the Crystallography Open Database and relaxing it with the learned potential PET-OMat"}, "ground_state": {"method": "r²SCAN", "program": "The DFT code, and the DFT code for spin–orbit coupling, in r²SCAN's locally collinear form", "energy_above_hull_meV_per_atom": 51}, "notes_on_the_results": {"notes": ["By their coarse meshes of k-points, the list's energies can be several meV off.", "Spins are opposed in 2/3 of the Ir–Ir pairs at 5.41 Å and in half at 5.43 Å. The spins form alternating (1 1 −1) layers, 3.8 Å apart.", "This is the lowest state found from eight collinear starts. The list's distances and energies, per Ir, are from rougher runs with fewer k-points, on the structure relaxed from parallel spins. With the two compared states relaxed and with the full k-points, this state lies 25 meV per Ir below parallel spins. The order that is lowest in the list ends 4.4 meV per Ir above this one. The list leaves out further states, from +5.8 up.", "In its magnetic order, a distortion strains the crystal by up to 0.6% and shifts atoms by up to 0.03 Å, which is averaged out in the structure that is given. Before that averaging, Ir has 6 O (2 at 1.93, 2 at 1.98 and 2 at 1.99 Å).", "Without a U, the gap in r²SCAN of a compound with moments on an open d shell can be several times too narrow.", "By the formula's charges, its Ir has four 5d electrons, and in an octahedron spin–orbit coupling usually leaves such an ion with no moment (J = 0). So the real crystal may well have no moments on Ir, and no order of them. In our tests K₂OsBr₆ and Ba₂YIrO₆ kept their moments even with the coupling, though both are really non-magnetic (Warzanowski et al., doi:10.1103/PhysRevB.108.125120, 2023; and Hammerath et al., arXiv:1707.06027, 2017).", "The two runs' gaps are 0.10 eV with the coupling and 0.18 eV without it. The gap with the coupling is given as it stands, so its difference from the ground state's own gap includes the change of PAW data. The run with the coupling was started afresh, and also from larger moments. The starts ended within 0.1 meV per atom of each other, and the first is given. The spins' common axis was held where it started, and another may be lower in energy.", "With spin–orbit coupling, Ir's spin density can point many ways within each atom, and r²SCAN has no unique form for that. The run with it takes the locally collinear form, which follows the spin's direction at each point. The gap and Ir's spin can depend strongly on that choice, and on the code. The projected form, which is the DFT code's default and takes only the spin along one axis, tends to give narrower gaps, and the multicollinear form wider ones. None is known to be the most accurate.", "The integral of the spin density's size, whatever its direction, is 1.49 μB per formula unit with the coupling and 1.86 without it."]}}